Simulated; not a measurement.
{"formula": "Na2AgAs", "space_group": "Cmcm", "property": "surface energy and band edges", "of": {"face": "(0 0 1)", "termination": "half a plane of Na2As, with Ag at 1.40 Å beneath it as cut"}, "method": {"name": "r²SCAN on a slab, with HSE06 for the band edges that are marked so", "program": "dft", "known_error": "In our tests on ten faces, ionisation energies were on average 0.4 eV off in HSE06 and 0.8 in r²SCAN, and up to 1.1 and 1.7 too low (MgO), and seven faces' affinities 0.3 and 0.4 eV off on average, and up to 0.9 and 1.2; the surface energy is untested."}, "notes": ["The cut leaves half of one plane on each side, and a face that ends in a whole plane can have very different values.", "The cut breaks 15.4 Na–As (3.03 to 3.24 Å) and 3.1 Ag–As (2.54 Å) bonds per nm², besides 3.1 Ag–Ag (2.80 Å) contacts, for the two new faces together.", "The slab is bare and stoichiometric. A learned potential (PET-OMat) chose its cut and starting positions, from which r²SCAN relaxed it, with its middle held. A reconstruction may have been missed.", "The remaining notes are on the crystal's structure and ground state.", "A measured crystal that otherwise matches it is reported with a distortion to a lower symmetry, which the calculated one lacks."], "caution": "Some of these results are doubtful; see the notes after them.", "values": {"surface_energy_J_per_m2": 0.58, "ionisation_energy_eV": 3.49, "electron_affinity_eV": 2.46, "ionisation_energy_hse06_eV": 3.73, "electron_affinity_hse06_eV": 2.49, "gap_at_face_eV": 1.03, "tensile_surface_stress_averaged_over_directions_N_per_m": 0.3, "outer_atoms_move_out_from_slab_middle_A": {"Na": {"least": -0.19, "greatest": 0.92}, "As": 0.43}}, "structure": {"cell": {"a": 8.776, "b": 7.395, "c": 5.595}, "sites": [["Na", "8g", 0.1765, 0.355, 0.25], ["Ag", "4a", 0, 0, 0], ["As", "4c", 0, 0.7135, 0.25]], "relaxed_in": "r²SCAN", "starting_structure": "a measured one from the Crystallography Open Database", "slab": {"atoms": 64, "thickness_A": 22.4, "surface_cell": {"a": 5.74, "b": 11.48, "gamma": 80.2}}}, "ground_state": {"method": "r²SCAN", "program": "dft", "energy_above_hull_meV_per_atom": 0, "magnetic_order": "none"}, "notes_on_the_results": {"notes": ["Relaxing forms new Ag–As bonds of 2.50 Å in place of severed ones.", "It moves Ag atoms by up to 2.8 Å, so the values are of a face that has rearranged, and may no longer end as it was cut.", "The remaining notes are on the crystal's structure and ground state.", "The crystal's relaxation began in space group C222_1 with 8 atoms in the primitive cell, and ended within 0.03 Å of the higher symmetry of space group Cmcm.", "At its size, the gap in r²SCAN is typically 20 to 40% too narrow, by our tests, and can be under half the real one."]}, "run_times": {"this_property": ["The learned potential PET-OMat, first guess at the structure, which DFT may not use (8 atoms): 12 s on 4 vCPUs (AMD EPYC).", "The learned potential PET-OMat, screening and relaxations of candidate slabs, 3 runs (at most 128 atoms): from 45 s (1 face) to 4.4 min (13 faces) on 16 vCPUs (AMD EPYC), summing to 6.8 min.", "r²SCAN relaxation in a fixed cell, 6 runs (cell with vacuum): from 11 s (24 atoms, 9 k-points, 4 steps) to 58 s (64 atoms, 6 k-points, 5 steps) on 16 vCPUs (AMD EPYC), summing to 2.7 min.", "r²SCAN single point, 7 runs: from 11 s (8 atoms, 72 k-points) to 48 s (24 atoms, 16 k-points, cell with vacuum) on 4 vCPUs (AMD EPYC), summing to 2.7 min.", "r²SCAN single point, 5 runs (cell with vacuum): from 16 s (40 atoms, 12 k-points) to 38 s (64 atoms, 8 k-points) on 16 vCPUs (AMD EPYC), summing to 2.0 min.", "r²SCAN single point with band energies, 3 runs (cell with vacuum): from 39 s (32 atoms, 16 k-points, bands at 28 k-points) to 2.1 min (64 atoms, 8 k-points, bands at 22 k-points) on 16 vCPUs (AMD EPYC), summing to 3.4 min.", "r²SCAN single point with band energies, 2 runs (8 atoms, bands at 1 k-point): 6 s (36 k-points) and 7 s (105 k-points) on 4 vCPUs (AMD EPYC).", "HSE06 single point with band energies (8 atoms, 105 k-points, bands at 7 k-points): 24 s on 16 vCPUs (AMD EPYC).", "HSE06 single point, 3 runs (cell with vacuum): from 43 s (24 atoms, 9 k-points) to 2.3 min (48 atoms, 6 k-points) on 16 vCPUs (AMD EPYC), summing to 3.9 min.", "Together these used 5.4 vCPU-hours.", "These runs were for 3 cuts of its faces together."]}}